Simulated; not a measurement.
{"formula": "CdO", "space_group": "R3m", "property": "lattice thermal conductivity", "of": {"temperature_K": 600}, "method": {"name": "the phonons' Boltzmann equation with three-phonon, four-phonon and isotope scattering, and wave-like tunnelling between branches, on forces from r²SCAN", "program": "The DFT code, phono3py 4.13 and FourPhonon 1.3, with our own scripts for the force constants", "known_error": "In our tests near 300 K, some in PBEsol, crystals that were too anharmonic for this method or had imaginary modes came out at 0.3 to 4 times the measured value."}, "notes": ["An element's sites are numbered in the order in which the structure lists them.", "Wavevectors q are in the reciprocal axes of the conventional cell.", "The remaining notes are on the crystal's structure and ground state.", "The gap of an oxide of Zn, Cd, In or tetravalent Sn in r²SCAN is often half the real one."], "caution": "Some of these results are doubtful; see the notes after them.", "structure": {"cell": {"a": 3.618, "c": 25.872}, "sites": [["Cd", "3a", 0, 0, 0], ["Cd", "3a", 0, 0, 0.2219], ["Cd", "3a", 0, 0, 0.4441], ["O", "3a", 0, 0, 0.0852], ["O", "3a", 0, 0, 0.3075], ["O", "3a", 0, 0, 0.5293]], "relaxed_in": "r²SCAN", "starting_structure": "a calculated one from the Alexandria database"}, "values": {"conductivity_W_per_m_K": null}, "ground_state": {"method": "r²SCAN", "program": "dft", "energy_above_hull_meV_per_atom": 84, "magnetic_order": "none"}, "notes_on_the_results": {"notes": ["The conductivity isn't settled, since in displacements as large as thermal motion's at 600 K the cubic forces are 35.9% of the harmonic ones, and we trust force constants of the lattice at rest only up to 30%. Its phonons' widths are on average 3.4% of their frequencies. The fitted force constants give no imaginary phonon.", "The solution itself came to 4.62 W/(m K), as a mean over directions. That and the figures below may be far off, and count as no values. In our tests, crystals that were too anharmonic mostly came out at 0.4 to 0.9 times their measured conductivities, but CuI at 4 times. The force constants were fitted to the forces in 186 randomly displaced supercells, without the long-range forces of Born charges, for which the crystal's gap in r²SCAN is too narrow.", "By direction, the solution came to 4.52 W/(m K) in the plane of a and b, and 4.82 along c.", "The heat capacity is 2.43 MJ/(m³ K). In displacements as large as classical thermal motion's, the cubic forces are 36% of the harmonic ones. The strongest bonds set that figure, which says little of a loosely held atom. Over all the modes, most of which carry little heat, the phonons' widths are on average 3.4% of their frequencies, and would be 1.9% without four-phonon scattering. Four-phonon collisions make 34% of the scattering of those that carry the heat.", "Half of the heat is carried by phonons below 60 cm⁻¹, and nine tenths below 142, in a spectrum that reaches 479 and whose widest gap runs from 181 to 322. Half is carried by free paths of over 9.6 nm, in modes that hold 5.4% of the heat capacity. Half is carried by phonons that are faster than 1.8 km/s, and half by those that live longer than 5.3 ps. These medians follow whichever modes still carry the heat, so more scattering can raise them.", "By frequency, in steps of 20 cm⁻¹ from zero, the shares of the heat are 7, 21, 21, 23, 10, 3, 3, 4 and 3%, with 4% above 180. By branch, counted from the lowest at each wavevector, the first 6 carry 12, 19, 20, 10, 9 and 7%, and the other 12 together 22%.", "These are the 8 modes with the largest shares of the heat on this mesh of 2,025 wavevectors, each with its number of equivalent wavevectors, its frequency, speed and lifetime, and their joint share: branch 3 at q = (1/15, 0, 0), ×6, 32 cm⁻¹, 4.5 km/s, 26 ps, 3.2%; branch 3 at q = (1/15, 0, 1/3), ×6, 37 cm⁻¹, 4.5 km/s, 22 ps, 2.3%; branch 3 at q = (0, 0, 1/3), ×2, 19 cm⁻¹, 4.4 km/s, 92 ps, 2.1%; branch 3 at q = (0, 1/15, 1/3), ×6, 36 cm⁻¹, 4.2 km/s, 19 ps, 1.7%; branch 5 at q = (1/15, 1/15, 1/3), ×12, 59 cm⁻¹, 3.8 km/s, 9.0 ps, 1.0%; branch 2 at q = (1/15, 0, 0), ×6, 12 cm⁻¹, 1.8 km/s, 46 ps, 0.9%; branch 6 at q = (1/15, 1/15, 2/3), ×12, 66 cm⁻¹, 4.1 km/s, 6.8 ps, 0.8%; branch 3 at q = (0, 0, 2/3), ×2, 38 cm⁻¹, 4.5 km/s, 35 ps, 0.8%. The modes nearest Γ also stand for the longer waves that the mesh misses, so their shares, and those of the lowest frequencies, depend on the mesh. The four-phonon rates are sampled at random, so the lifetime and share of a mode that is scattered mostly that way can be far off.", "It would be 60% higher without four-phonon scattering, 1% higher with one isotope of each element, and 6% lower by relaxation times, which treat every collision as resisting the flow. Tunnelling between modes gives 5% of it, or 0.21 W/(m K), which is left out of the shares of the heat above. Our own correction for the longest sound waves, which phono3py's mesh samples poorly, gives 5% of the conductivity. In grains of 100 nm, whose walls scatter every phonon, it is 3.84 W/(m K), or 83% as much. That includes 0.22 W/(m K) of tunnelling, which was calculated again with the walls' scattering added to the modes' widths. Of the heat in those grains, tunnelling aside, half is carried below 64 cm⁻¹ and nine tenths below 150, and the lowest three branches carry 45%. With tunnelling, the conductivity within such a grain is 3.80 W/(m K) along a, 3.80 along b and 3.92 along c. Tunnelling isn't calculated again for the mean values without four-phonon scattering and with one isotope of each element, but is held at 0.21 W/(m K).", "By the fitted force constants, the lowest optical mode at Γ is 45 cm⁻¹, moving the atoms mostly perpendicular to c, with 90% of its kinetic energy on Cd (48% on Cd1 and 41% on Cd2) and 10% on O; and the lowest mode of the waves that double the cell, at q = (0, 0, 3/2), is 27 cm⁻¹, moving the atoms mostly perpendicular to c, with 88% of its kinetic energy on Cd (52% on Cd3 and 25% on Cd1) and 12% on O. Under 40 cm⁻¹ the fit can be off by tens of cm⁻¹, and can hide a weak instability. A mode can be low because its atoms are heavy, so these shares needn't show which atom is held most loosely.", "A separate calculation of its harmonic spectrum, by frozen waves, found no imaginary mode at its own wavevectors.", "The remaining notes are on the crystal's structure and ground state.", "The crystal lies 84 meV per atom above another structure of this formula, a measured one (COD 9006671) in space group Fm-3m."]}, "run_times": {"this_property": ["Drawing of randomly displaced supercells: 2 s on 4 vCPUs (AMD EPYC).", "r²SCAN single point, 168 runs: from 7 s (18 atoms, 63 k-points) to 37 s (30 atoms, 96 k-points) on 16 vCPUs (AMD EPYC), summing to 39 min.", "r²SCAN single point, 22 runs (18 atoms, 48 k-points): 18 to 26 s each on 4 vCPUs, summing to 8.1 min.", "phono3py and FourPhonon, phonon Boltzmann transport with three-phonon scattering and randomly sampled four-phonon processes, after a fit of force constants to given forces (6 atoms, 2,025 three-phonon q-points): 4.3 min on 16 vCPUs (AMD EPYC).", "Together these used 12 vCPU-hours."]}}